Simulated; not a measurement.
{"formula": "TiS", "space_group": "P-6m2", "property": "thermal expansion", "method": {"name": "the quasi-harmonic approximation to first order (Grüneisen's relation), by finite displacements in r²SCAN", "program": "The DFT code for the forces and stresses, with our own scripts for the phonons and their sums", "known_error": "In our test of r²SCAN on 24 metals, mostly elements, the mean coefficient near 300 K was typically 10% from the measured one, and nine in ten were within 27%, while along an axis r²SCAN and PBEsol differed by up to 7 × 10⁻⁶/K in seven metals, and by 17 in a layered one."}, "notes": ["The phonons are frozen waves at 8 special wavevectors, in supercells of up to 24 atoms, with the crystal pulled and pushed by up to 0.8%.", "The modes and the stiffness are kept as at 0 K, so above 300 K a real crystal's coefficient usually rises further than these do.", "The full quasi-harmonic approximation, which lets the crystal soften as it swells and here, as a simplification, takes each frequency as a straight line in the strain, is no surer than the first order.", "In our test, a finer set of wavevectors typically moved the Grüneisen parameter of a group of modes by under 0.1, but by up to 0.4, and its mean frequency by up to 6%.", "The listed modes are at the volume of 0 K, and their Grüneisen parameters are for pressure from all sides. A single mode's is less sure than a group's, above all at a low frequency.", "In a metal the axes are much less sure than their mean.", "Left out are defects, melting and other changes of phase, and any anharmonicity beyond the modes' shift with strain.", "A mean coefficient is over the directions, and at one temperature unless a range is named. The bulk moduli are Reuss's bound. Those at 0 and 300 K are the static lattice's at those temperatures' volumes, so they have only the softening that comes from swelling. The modes are grouped by frequency, and their Grüneisen parameters are weighted by heat capacity. Those, the thermal pressures and any compliances are at the volume of 0 K with zero-point motion, and the mean coefficient is the thermal pressure over three times the modulus there.", "Wavevectors q are in the reciprocal axes of the conventional cell."], "structure": {"cell": {"a": 3.266, "c": 3.212}, "sites": [["Ti", "1a", 0, 0, 0], ["S", "1d", "1/3", "2/3", 0.5]], "relaxed_in": "r²SCAN", "starting_structure": "a calculated one from the Materials Project"}, "values": {"mean_linear_expansion_at_300_K_1e-6_per_K": 8.5, "expansion_by_axis_at_300_K_1e-6_per_K": {"a": 8.8, "b": 8.8, "c": 8.0}, "thermal_pressure_by_axis_at_300_K_MPa_per_K": {"a": 3.5, "b": 3.5, "c": 4.2}, "compliances_at_0_K_per_TPa": {"S11 + S12": 3.58, "S13": -0.89, "S33": 3.38}, "mean_linear_expansion_by_temperature_1e-6_per_K": {"100 K": 3.0, "200 K": 7.0, "300 K": 8.5, "400 K": 9.2, "500 K": 9.5, "700 K": 9.8, "1000 K": 10.1, "1300 K": 10.2}, "mean_linear_expansion_from_300_to_1000_K_1e-6_per_K": 9.6, "fully_quasi_harmonic_expansion_at_300_K_1e-6_per_K": 8.8, "electrons_part_of_expansion_1e-6_per_K": 0.1, "mean_gruneisen_parameter_at_300_K": 1.54, "mean_frequency_by_third_of_the_modes_cm-1": {"lowest": 200, "middle": 291, "highest": 364}, "gruneisen_parameter_by_third_of_the_modes": {"lowest": 1.3, "middle": 1.7, "highest": 1.7}, "part_of_mean_expansion_by_third_of_the_modes_1e-6_per_K": {"lowest": 2.5, "middle": 3.1, "highest": 2.8}, "thermal_pressure_at_300_K_MPa_per_K": 3.7, "zero_point_swelling_percent_of_volume": 0.63, "volume_at_300_K_Å3_per_atom": 14.99, "density_at_300_K_g_per_cm3": 4.43, "static_bulk_modulus_GPa": 146, "bulk_modulus_at_0_K_GPa": 143, "bulk_modulus_at_300_K_GPa": 141, "heat_capacity_at_constant_pressure_at_300_K_J_per_K_mol_atoms": 21.6, "specific_heat_at_300_K_J_per_g_K": 0.542, "electrons_part_of_heat_capacity_J_per_K_mol_atoms": 0.1, "calculated_wavevectors": [{"at": "q = (0, 0, 1/6)", "percent_of_zone": 4.2, "modes_as_cm-1_and_gruneisen_parameter": [[96, 1.6], [96, 1.6], [146, 1.2], [338, 2.14], [358, 1.49], [358, 1.49]]}, {"at": "q = (1/4, 0, 1/6)", "percent_of_zone": 25.0, "modes_as_cm-1_and_gruneisen_parameter": [[152, 1.2], [156, 1.0], [246, 1.85], [323, 1.86], [352, 1.57], [371, 1.69]]}, {"at": "q = (1/2, 0, 1/6)", "percent_of_zone": 12.5, "modes_as_cm-1_and_gruneisen_parameter": [[196, 1.0], [234, 1.39], [276, 1.77], [318, 2.13], [343, 1.71], [379, 1.49]]}, {"at": "q = (1/4, 1/4, 1/6)", "percent_of_zone": 25.0, "modes_as_cm-1_and_gruneisen_parameter": [[209, 1.38], [225, 1.24], [281, 1.72], [312, 2.01], [354, 1.65], [369, 1.61]]}, {"at": "A", "percent_of_zone": 2.1, "modes_as_cm-1_and_gruneisen_parameter": [[255, 1.59], [255, 1.59], [261, 1.57], [261, 1.57], [307, 1.67], [352, 1.54]]}, {"at": "q = (1/4, 0, 1/2)", "percent_of_zone": 12.5, "modes_as_cm-1_and_gruneisen_parameter": [[227, 1.31], [261, 1.1], [268, 1.55], [283, 1.49], [349, 1.83], [373, 1.76]]}, {"at": "L", "percent_of_zone": 6.2, "modes_as_cm-1_and_gruneisen_parameter": [[223, 1.34], [247, 1.06], [283, 1.56], [306, 1.43], [368, 1.91], [390, 1.72]]}, {"at": "q = (1/4, 1/4, 1/2)", "percent_of_zone": 12.5, "modes_as_cm-1_and_gruneisen_parameter": [[226, 1.13], [235, 0.88], [272, 1.71], [331, 1.41], [367, 1.96], [379, 1.8]]}]}, "measured": ["Measured on TiS (rhombohedral, high temperature form): density 4.5 g/cm³.", "Measured on TiS (P63/mmc): density 4.46 g/cm³.", "Measured on TiS (P63/mmc): heat capacity 48.1 J/(mol K) (298.15 K).", "Measured on TiS (P63/mmc): heat capacity 11.495 cal/(mol K) (298 K).", "Measured on TiS (R-3m): volume 14.86 Å³/atom (diffraction)."], "ground_state": {"method": "r²SCAN", "program": "dft", "energy_above_hull_meV_per_atom": 0, "magnetic_order": "none"}, "notes_on_the_results": {"notes": ["The wavevectors were chosen by the learned potentials PET-OMAD and PET-MAD, which give 9.0 and 10.4 × 10⁻⁶/K for the mean coefficient, on structures that the potentials relaxed and DFT didn't. In our tests such a set typically missed a denser one's mean coefficient by 1%, and one time in ten by 4%, and an axis by three times as much.", "No mode at these wavevectors has a negative Grüneisen parameter.", "In DFT the crystal has no imaginary mode at the wavevectors that were calculated for these numbers, near the volume that zero-point motion gives it. The electrons are smeared by 0.25 eV, which can hide an instability that comes from states near the Fermi level. The crystal is stable throughout the zone in the learned potentials PET-OMAD, PET-MAD and PET-OMat, on structures that the potentials relaxed and DFT didn't.", "A separate calculation of its harmonic spectrum, by frozen waves, found no imaginary mode at its own wavevectors."]}, "run_times": {"this_property": ["The learned potential PET-OMAD, relaxation, and quasi-harmonic phonons in supercells (2-atom unit cell): 31 s on 4 vCPUs (Intel Xeon).", "The learned potential PET-MAD, relaxation, and quasi-harmonic phonons in supercells (2-atom unit cell): 67 s on 4 vCPUs (Intel Xeon).", "The learned potential PET-OMat, relaxation, and quasi-harmonic phonons in supercells (2-atom unit cell): 48 s on 4 vCPUs (Intel Xeon).", "r²SCAN single point, 38 runs: from 8 s (2 atoms, 21×21×21 k-mesh, 533 eV cutoff) to 20 s (8 atoms, 240 k-points, 534 eV cutoff) on 4 vCPUs (AMD EPYC), summing to 8.5 min.", "r²SCAN single point, 40 runs: from 9 s (12 atoms, 160 k-points, 534 eV cutoff) to 30 s (24 atoms, 90 k-points) on 16 vCPUs (AMD EPYC), summing to 13 min.", "Together these used 4.3 vCPU-hours."]}}